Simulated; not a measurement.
{"kind": "the pinning of a ferroelectric domain wall by a point defect", "material": "Hf₀.₅Zr₀.₅O₂ (ordered, in planes that alternate along c)", "phase": "the polar orthorhombic phase (Pca2₁), with its long axis a, its polar and spacer layers of oxygen stacked along b, and its polar axis c. Its non-polar parent is taken as the cubic fluorite", "condition": "on its own relaxed lattice", "wall": "180° wall on (100), with the tetragonal pattern reversed and the polar layers in register", "domains": "B is A under the operation (a,b,−c) about a cation's site of the cubic fluorite. The tetragonal pattern is the oxygen columns' alternating shift along a.", "route": "As the wall moves, the threefold oxygens pass through the cations' plane, into the next tetrahedron along c.", "defect": "Zr in place of Hf, neutral", "site": "at (0, 0, 0) of the non-polar parent's cell", "method": "Plane-wave PAW DFT at 0 K, with no applied field and no zero-point energy, in our DFT code, whose builds are named with the runs below. The main method is r²SCAN+rVV10, on whose forces the structures were relaxed. The periodic cell has 192 sites and two walls, and is 42 Å long. Its vectors are held at the clean cell's, midway through a step. The defect repeats every 7.1 Å along the wall, one to 51 Å², and every energy is for that area. One wall was put at 6 places, 2.6 Å apart. At each, the defect began on its own site, wherever the switching had carried that, and its diffusion wasn't searched. Deep in a domain the defect lies 11.8 Å or more from either wall. Each time DFT relaxed it, the learned potential PET-MAD then relaxed 11 shaken copies, and DFT tried the lowest other forms that it found, and those from the wall's other places, if any. PET-MAD also relaxed up to 10 starts each time with one nearby oxygen moved by about 1 Å. DFT tried up to three low forms from those, and any like forms from the other places, short of a hop, which lowered none of the structures. A wall's stated distance leaves out any slide or lean of under a fifth of a step. At its lowest place, the host's moves and any empty site count from a clean cell whose wall lies only about there, which can shift them by 0.1 Å or more. A climbing elastic band joins each place to the next. It began on the clean wall's path, and on another too where PET-MAD found a lower one from other orders of the moving rows. The values in r²SCAN, PBEsol, LDA and HSE06 are single points on the main method's structures, stretched to each one's own lattice, which tend to agree better than separate relaxations would. Our DFT code's energies are on a shifted 2×2×1 k-mesh, at a cutoff of 540 eV (510 in HSE06). Its search for lower electronic states was on for each of those points, which were closed shells, without spin.", "numerical_checks": "For 55 cases in AlN, GaN and ZnO, a cell of 1.5 or 2 times the area, with longer columns, changed 54 bindings by 0.012 eV on average (7% of their mean size, and 0.15 eV at most, though some under 0.04 eV rose by half or more), and one by 0.22 eV, or 46% (GaN's N vacancy with a charge of +3, which took another form in the wider cell). But the barrier through the defect, less the clean wall's, fell in 46 of the 47 that have one, on average by about 100% of its mean size, and in nine enough to change its sign. For three defects in PbTiO₃, at 2.25 times the area, those two changes were 27% and 87%. For six at HfO₂'s Pbca wall, at twice the area, they were 7% and 104%, and for a charged vacancy the second changed sign. At another of HfO₂'s (010) walls three bindings fell by 8 to 38%, most for a charged vacancy that had held the wall partway through a step. So barriers, and such bindings, hold only for the cell that is named. Other walls of fluorites, and the niobates, hadn't been compared so. In 16 cases VASP's bindings on the same structures differed by 4% on average. Three times as many shaken copies changed none of 15 defects in AlN, HfO₂ and PbTiO₃ by over 1 meV, but shakes can miss a lower form altogether. Only fluorites can have had such starts, and the method says if they did. ", "series": ["The 180° wall on (100), with the tetragonal pattern reversed and the polar layers in register, moving so that the threefold oxygens pass through the cations' plane, into the next tetrahedron along c, in Hf₀.₅Zr₀.₅O₂ (ordered, in planes that alternate along c), on its own relaxed lattice, with a defect at (0, 0, 0) of the non-polar parent's cell, in a supercell of 192 sites, changing the defect", "The 180° wall on (100), with the tetragonal pattern reversed and the polar layers in register, moving so that the threefold oxygens pass through the cations' plane, into the next tetrahedron along c, with Zr in place of a cation, neutral, at (0, 0, 0) of the non-polar parent's cell, in a supercell of 192 sites, changing the crystal"], "lab_check": "No measured wall energy, barrier or binding energy was found for HfO₂ or ZrO₂, so these values are unchecked. Of the first twelve 180° walls calculated in Hf₀.₅Zr₀.₅O₂, the main method's lowest is the one that is locally Pbca, which is the one that has been imaged (PMC8814215). That is a weak test, since earlier calculations agree. A preprint's line scans find more La at two of HfO₂'s walls than in the domains (arXiv:2603.15041), and our mark, set beforehand, was that La paired with a vacancy binds by over 0.05 eV at more than half of the walls. It does so at four of the six that were calculated, one of them by only 0.07 eV, and the other two give no binding, since the vacancy hops. That too is weak, as it tests only a sign, and our rule for telling a hop was settled after those runs.", "frame": "The wall lies in the xy plane, with the domain A above it and B below, and a step moves it upwards, so that B grows. From the non-polar parent, A's cations are shifted against its anions towards +x, and B's towards −x, and at a 90° wall both towards +z as well. A row is a line of atoms along x.", "meanings": "The binding energy is how far the lowest of the wall's places lies below the defect deep in the domain that it prefers. It's about zero or negative for a defect that repels the wall. The highest climb is the largest rise from any place to a later one as the wall passes, where steps beyond those calculated are taken to have the clean barrier.", "binding_energy_eV": {"r²SCAN+rVV10": 0.034, "r²SCAN": 0.034, "PBEsol": 0.027, "LDA": 0.027, "HSE06": 0.027}, "energy_deep_in_B_less_that_deep_in_A_eV": {"r²SCAN+rVV10": 0.0, "r²SCAN": 0.0, "PBEsol": 0.0, "LDA": 0.0, "HSE06": 0.001}, "clean_wall's_barrier_eV": {"r²SCAN+rVV10": 0.112, "r²SCAN": 0.105, "PBEsol": 0.116, "LDA": 0.138, "HSE06": 0.106}, "barrier_of_the_step_through_the_defect_upwards_and_downwards_eV": {"r²SCAN+rVV10": [0.061, 0.082], "r²SCAN": [0.053, 0.075], "PBEsol": [0.072, 0.088], "LDA": [0.089, 0.104], "HSE06": [0.064, 0.083]}, "highest_climb_to_pass_the_defect_upwards_and_downwards_eV": {"r²SCAN+rVV10": [0.146, 0.152], "r²SCAN": [0.14, 0.146], "PBEsol": [0.143, 0.148], "LDA": [0.165, 0.171], "HSE06": [0.134, 0.139]}, "agreement": "The methods agree on the sign of the defect's binding energy to the wall, and span 21% of the largest value. The methods agree on the sign of the barrier of the step through the defect, as the mean of its two directions, less the clean wall's, and span 24% of the largest value. The methods agree on the sign of the highest climb to pass the defect, in the harder direction, less the clean wall's barrier, and span 22% of the largest value.", "as_the_wall_passes": {"states": ["defect deep in A", "wall 6.5 Å below the defect", "top of band 1", "wall 3.9 Å below the defect", "top of band 2", "wall 1.2 Å below the defect", "top of band 3", "wall 1.4 Å above the defect", "top of band 4", "wall 4.0 Å above the defect", "top of band 5", "wall 6.6 Å above the defect", "defect deep in B"], "energies_eV": {"r²SCAN+rVV10": [0.0, 0.001, 0.118, 0.004, 0.108, -0.014, 0.047, -0.034, 0.109, -0.001, 0.11, -0.002, 0.0], "r²SCAN": [0.0, 0.002, 0.112, 0.004, 0.102, -0.012, 0.041, -0.034, 0.103, 0.0, 0.104, -0.001, 0.0], "PBEsol": [0.0, 0.001, 0.121, 0.003, 0.111, -0.011, 0.061, -0.027, 0.114, 0.0, 0.115, -0.001, 0.0], "LDA": [0.0, 0.001, 0.143, 0.003, 0.131, -0.013, 0.076, -0.027, 0.135, -0.001, 0.136, -0.002, 0.0], "HSE06": [0.0, 0.002, 0.112, 0.005, 0.105, -0.008, 0.056, -0.027, 0.106, 0.002, 0.105, 0.0, 0.001]}}, "in_r²SCAN+rVV10": {"clean_wall_energy_mJ_per_m2": 250, "single_domain": {"lattice_Å": {"a": 5.251, "b": 5.039, "c": 5.063}, "change_of_polarisation_as_the_wall_passes_by_Berry_phases_µC_per_cm2": 134.4}, "deep_in_A": {"Zr in place of Hf": {"distances_to_the_nearest_counter_ions_Å": [2.04, 2.13, 2.14, 2.15, 2.16, 2.24, 2.25, 3.29], "Bader_charge": 2.69}, "furthest_move_of_a_host_atom": "O, by 0.02 Å"}, "deep_in_B": {"Zr in place of Hf": {"distances_to_the_nearest_counter_ions_Å": [2.04, 2.13, 2.14, 2.15, 2.16, 2.24, 2.25, 3.28], "Bader_charge": 2.69}, "furthest_move_of_a_host_atom": "O, by 0.02 Å"}, "at_the_lowest_of_the_wall's_places": {"Zr in place of Hf": {"distances_to_the_nearest_counter_ions_Å": [2.03, 2.07, 2.1, 2.19, 2.25, 2.26, 2.34, 3.06], "Bader_charge": 2.68}, "furthest_move_of_a_host_atom": "O, by 0.03 Å"}}, "from_the_last_filled_level_to_the_first_empty_one_on_the_k-mesh_deep_in_A_deep_in_B_and_at_the_lowest_place_eV": {"r²SCAN+rVV10": [4.36, 4.36, 4.39], "HSE06": [5.48, 5.48, 5.51], "with_the_walls_and_no_defect": {"r²SCAN+rVV10": 4.36, "HSE06": 5.48}}, "structure_in_r²SCAN+rVV10": {"about": "The atoms within 3.9 Å of the defect at the lowest of the wall's places, in Å from it.", "atoms": ["Zr 0.000 0.000 0.000", "O -0.586 -1.778 -0.780", "O 0.132 -0.869 1.873", "O 1.229 0.933 -1.424", "O -1.382 1.251 1.148", "O -1.294 0.990 -1.549", "O 1.145 1.571 1.153", "O 2.150 -0.844 0.389", "O -2.917 -0.837 0.381", "Zr 2.293 -0.004 2.291", "O 1.856 -1.765 -2.130", "O -0.576 3.277 -0.780", "Zr 2.497 2.337 -0.324", "Zr -2.561 2.340 -0.325", "Hf -0.009 2.324 -2.605", "Hf -0.212 2.331 2.616", "Zr -2.774 -0.006 2.291", "O -0.676 -1.001 -3.454", "Zr 2.502 -2.698 -0.325", "Zr -2.565 -2.702 -0.324", "Hf -0.012 -2.724 -2.606", "Hf -0.213 -2.712 2.617", "O 1.138 -3.472 1.145", "Zr 2.513 -0.015 -2.941", "Zr -2.550 -0.014 -2.942"]}, "run_times": ["r²SCAN+rVV10 relaxation of the unit cell in our DFT code, with starts or steps proposed by the learned potential PET-MAD, and its Berry phases (12 atoms): 55 s on 8 vCPUs (AMD EPYC).", "r²SCAN+rVV10 relaxations and elastic bands of a clean wall in our DFT code, with starts or steps proposed by the learned potential PET-MAD and a rough term for long-range fields (96 atoms): 1,049 s on 16 vCPUs (AMD EPYC).", "r²SCAN+rVV10 single points in our DFT code, with a search for lower electronic states, 3 runs (96 to 192 atoms): 514 to 2,870 s each on 16 vCPUs (AMD EPYC, Intel Xeon).", "r²SCAN+rVV10 relaxations and elastic bands of the clean wall in the defect's cell, in our DFT code, with starts or steps proposed by the learned potential PET-MAD (192 atoms): 2,527 s on 32 vCPUs (AMD EPYC).", "r²SCAN+rVV10 relaxations of the defect with the wall at one place, in our DFT code, with starts or steps proposed by the learned potential PET-MAD, 8 runs (192 atoms): 166 to 402 s each on 16 vCPUs (AMD EPYC, Intel Xeon).", "r²SCAN+rVV10 relaxations in our DFT code, where the defect's forms at the wall's places differed, from each other's: 18 s on 16 vCPUs (Intel Xeon).", "a search by the learned potential PET-MAD for forms of the defect with one anion moved far, and r²SCAN+rVV10 relaxations in our DFT code of any low ones, 8 runs (192 atoms): 94 to 354 s each on 16 vCPUs (AMD EPYC, Intel Xeon).", "r²SCAN+rVV10 elastic bands of one step of the wall, in our DFT code, with starts or steps proposed by the learned potential PET-MAD, 5 runs (192 atoms): 976 to 3,982 s each on 16 vCPUs (AMD EPYC, Intel Xeon, Intel Xeon Platinum 8488C).", "r²SCAN relaxation of the unit cell in our DFT code, with starts or steps proposed by the learned potential PET-MAD, and its Berry phases (12 atoms): 61 s on 8 vCPUs (AMD EPYC).", "r²SCAN single points in our DFT code, with a search for lower electronic states, 2 runs (192 atoms): 1,567 to 5,206 s each on 16 vCPUs (AMD EPYC, Intel Xeon).", "PBEsol relaxation of the unit cell in our DFT code, with starts or steps proposed by the learned potential PET-MAD, and its Berry phases (12 atoms): 62 s on 8 vCPUs (AMD EPYC).", "PBEsol single points in our DFT code, with a search for lower electronic states, 2 runs (192 atoms): 370 to 1,903 s each on 16 vCPUs (Intel Xeon).", "LDA relaxation of the unit cell in our DFT code, with starts or steps proposed by the learned potential PET-MAD, and its Berry phases (12 atoms): 55 s on 8 vCPUs (AMD EPYC).", "LDA single points in our DFT code, with a search for lower electronic states, 2 runs (192 atoms): 613 to 1,142 s each on 16 vCPUs (AMD EPYC 9755, Intel Xeon).", "HSE06 relaxation of the unit cell in our DFT code, with starts or steps proposed by the learned potential PET-MAD (12 atoms): 60 s on 8 vCPUs (AMD EPYC).", "HSE06 single points in our DFT code, with a search for lower electronic states, 2 runs (192 atoms): 3,895 to 7,138 s each on 32 vCPUs (AMD EPYC)."]}